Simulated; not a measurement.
{"formula": "CsTi2(PO3F)2(PO4)F2", "space_group": "P2/c", "property": "elastic stiffness", "method": {"name": "r²SCAN, from the stresses under small strains with the atoms relaxed, at 0 K", "program": "dft", "known_error": "In our tests of r²SCAN on semiconductors and insulators without moments, the bulk modulus was typically 6% from the measured one (167 crystals), and the shear modulus 4%, mostly too high (57)."}, "notes": ["The remaining notes are on the crystal's structure and ground state.", "In a wide-gap oxide of Ti, V, Nb, Ta, Mo or W, the gap in r²SCAN is typically 0 to 15% below the measured edge of absorption, by our tests."], "caution": "Some of these results are doubtful; see the notes after them.", "structure": {"cell": {"a": 8.579, "b": 8.425, "c": 8.795, "beta": 93.87}, "sites": [["Cs", "2e", 0, 0.1001, 0.25], ["Ti", "4g", 0.3403, 0.2451, 0.9618], ["P", "2f", 0.5, 0.0404, 0.25], ["P", "4g", 0.3057, 0.3929, 0.5996], ["O", "4g", 0.2702, 0.4345, 0.0654], ["O", "4g", 0.3068, 0.3586, 0.7677], ["O", "4g", 0.4073, 0.0616, 0.8556], ["O", "4g", 0.3818, 0.1435, 0.1561], ["O", "4g", 0.4434, 0.3284, 0.5218], ["F", "4g", 0.1404, 0.1682, 0.9486], ["F", "4g", 0.1623, 0.3001, 0.5257]], "relaxed_in": "r²SCAN", "starting_structure": "a calculated one from the Materials Project"}, "values": {"bulk_modulus_GPa": null, "shear_modulus_GPa": null, "young_modulus_GPa": null, "poisson_ratio": null, "elastically_stable": null, "elastic_constants_GPa": null, "density_g_per_cm3": 2.92}, "ground_state": {"method": "r²SCAN", "program": "dft", "energy_above_hull_meV_per_atom": 0, "magnetic_order": "none"}, "notes_on_the_results": {"notes": ["A strain of about 1% moves atoms by up to 0.57 Å, too far for the stresses to be taken as linear in it, so there are no reliable elastic constants. The crystal is very soft along that motion, or unstable. Atoms of the site O5, counting that element's sites in the structure's order, move furthest, one of them roughly along [102], under the strain ε₂ = −1%, ε₄ = +1.5% (x along a and y in the plane of a and b).", "A linear fit to the stresses all the same gives, in GPa, C₁₁ = 28.5, C₁₂ = 11.5, C₁₃ = 10.6, C₂₂ = 34.2, C₂₃ = 18.2, C₃₃ = 72.5, C₄₄ = 17.5, C₅₅ = 8.0, C₆₆ = −5.2, C₁₅ = −4.9, C₂₅ = −2.1, C₃₅ = −6.2, C₄₆ = −15.5 (atoms relaxed under strains of about 1%, x along a and y in the plane of a and b). By those the crystal would be mechanically unstable, but such a fit can't show that it is. These numbers may be far off, and don't count as results."]}, "run_times": {"this_property": ["r²SCAN relaxation in a fixed cell for the elastic constants, 8 runs (40 atoms, 36 k-points): from 21 s (6 steps) to 3.6 min (13 steps) on 16 vCPUs, summing to 12 min."]}}